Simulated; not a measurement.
{"formula": "VSi2", "space_group": "P6_422", "property": "relaxed structure and ground state", "method": {"name": "PBEsol", "program": "dft", "in_general": "The crystal is relaxed with density functional theory in a plane-wave PAW code, using PBEsol, a GGA functional, with spin. DFT starts from a learned potential's guess (PET-MAD or PET-OMat) where that lies near the starting structure, and from the starting structure too where the guess goes far. A few collinear magnetic orders are tried wherever a moment survives, and the relaxation keeps the starting symmetry unless such an order lowers it. All this is at 0 K, for perfectly ordered crystals, without zero-point energy, spin–orbit coupling, a Hubbard U or long-range dispersion forces."}, "values": {"volume_Å3_per_atom": 12.44, "density_g_per_cm3": 4.77, "formation_energy_eV_per_atom": -0.592, "band_gap_eV": 0.0, "magnetic_order": "none"}, "structure": {"cell": {"a": 4.523, "c": 6.319}, "sites": [["V", "3c", 0.5, 0, 0], ["Si", "6i", 0.1632, 0.3264, 0]], "relaxed_in": "PBEsol", "starting_structure": "a measured one from the Crystallography Open Database", "before_relaxation": {"space_group": "P6_422", "cell": {"a": 4.573, "c": 6.374}, "sites": [["V", "3c", 0.5, 0, 0], ["Si", "6i", 0.1626, 0.3252, 0]]}}, "measured": ["Measured at an unlisted temperature: a = 4.573 Å and c = 6.374 Å (Materials Research Society Symposia Proceedings 646 N4.3.1, 2001; COD 1532198). The relaxed volume is 3.0% smaller. In the measured cell, the relaxed fractional coordinates put every atom within 0.01 Å of its measured place."], "notes_on_the_results": {"notes": ["Relaxed VSi₂: space group P6_422, 9 atoms in the primitive cell, 12.44 Å³ per atom, 4.77 g/cm³", "Neighbours: V has 10 Si (4 at 2.49, 4 at 2.60 and 2 at 2.64 Å) and 4 V at 3.09 Å. Si has 5 Si (2 at 2.46, 1 at 2.56 and 2 at 2.64 Å) and 5 V (2 at 2.49, 2 at 2.60 and 1 at 2.64 Å).", "Formation energy: −0.592 eV per atom, from bcc V (space group Im-3m) and Si (space group Fd-3m).", "Magnetism: no moments. No lower state came from starting with parallel or opposed spins.", "Band gap (PBEsol): none, so it is a metal. The density of states at the Fermi level, averaged over about 0.1 eV, is 0.70 per eV per atom."]}, "run_times": {"this_calculation": ["PBEsol single point, 9 runs: from 3 s (9 atoms, 384 k-points, light settings) to 28 s (9 atoms, 384 k-points, spin-polarised, light settings) on 4 vCPUs (AMD EPYC), summing to 1.9 min.", "PBEsol single point, 2 runs (18 atoms, 192 k-points, spin-polarised, light settings): 24 to 27 s each on 16 vCPUs (Intel Xeon).", "PBEsol relaxation, 2 runs (9 atoms, 4 steps): 15 s (384 k-points) and 1.7 min (968 k-points) on 4 vCPUs.", "PBEsol single point with band energies (9 atoms, 567 k-points, bands at 182 k-points): 39 s on 4 vCPUs (Intel Xeon).", "Together these used 32 vCPU-minutes."]}}